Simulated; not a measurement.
{"fragment": "NHN", "formula": "HN2", "face": "Rh(211)", "about": "Part of a network of reactions for the thermal atomic layer deposition of Rh on itself. The slab was cut from the crystal at rev-vdW-DF2's lattice (a = 3.811 Å), and is 8.4 Å thick, with its lowest 50% of atoms held. It has (111) terraces three atoms wide, between (100) steps. In rev-vdW-DF2's tests of this slab with Cl, CO and an adatom, a finer k-mesh than the energies' moved an energy of adsorption by up to 0.02 eV (1.3%), a wider cell (where the site was the same) by 0.006 eV (0.4%), and more held layers by 0.03 eV (1.7%), where the percentages are of those energies' mean size. The clean slab has no moment in rev-vdW-DF2, but r²SCAN+rVV10 has a magnetic state that is 2 meV an atom lower, which isn't used.", "method": "Plane-wave PAW DFT. rev-vdW-DF2 made the structures and vibrations, from starts that learned potentials proposed, and r²SCAN+rVV10, optB88-vdW and RPBE are single points on those structures. optB88-vdW is close kin to rev-vdW-DF2, so their agreement shows little, and RPBE has no dispersion, so it binds large fragments too weakly. A star marks what is adsorbed. Each fragment is alone in its cell on a clean face, where a film that grows is crowded and rough. Energies are electronic, with no zero-point energy unless they say so. The slab is Rh72, with its lowest 36 atoms held, in a cell of 1.07 nm² by 25 Å, with a dipole correction. Its k-mesh is 2×2 shifted for structures and 3×3 for energies, which are extrapolated from a Gaussian smearing of 0.2 eV. Each energy had a search for lower electronic states. rev-vdW-DF2's also tested for a magnet, and the other methods have spin only where it found one. Free molecules and solids were relaxed in rev-vdW-DF2 too, in cells and meshes of their own, and each method has one cutoff for them and the slab. Atoms count as bonded within 1.22 times the sum of their covalent radii plus 0.1 Å, and hollows of different stacking aren't told apart. Wavenumbers are with the slab held still, so by the reduced mass the stretch of a bond to one of its atoms is too low, by up to about half where that atom is much the lighter.", "search": "The learned potential PET-MAD relaxed 40 starts, which were made by docking it at random sites. It then tried 16 changes to the lowest. Another learned potential relaxed 96 more starts. DFT relaxed 5 of the proposed structures.", "known_errors": ["Against 9 binding energies of H, O and small molecules on Ru, Rh and Ir, derived from measurements, the mean absolute error was 0.33 eV (29% of the mean size) in rev-vdW-DF2, 0.49 (43%) in r²SCAN+rVV10, 0.33 (29%) in optB88-vdW and 0.29 (25%) in RPBE. In rev-vdW-DF2, all of them were too strong. RPBE's error is mostly that of NH₃ and two alkanes, which it binds too weakly or not at all. In rev-vdW-DF2, 7 differences between them of over 0.2 eV (0.61 on average) were 25% off, and 100% had the right sign. So rev-vdW-DF2 missed our pass mark (0.2 eV and 25%, with differences under 50% off and 85% right in sign). Trends between faces are barely tested. No measured case had a halogen, a precursor or a large ligand, or was on Mo or a compound.", "A random 75 early fragments were searched again, about three times as hard and from another seed. In rev-vdW-DF2 that found a state over 0.1 eV lower (3% of a mean formation energy) in 6 of them, by at most 0.8 eV. The larger ones among them had had about 50 to 65 starts on PET-MAD, where later ones have 112."], "first_starts_that_became_something_else_on_PET-MAD": {"N2* + H*": 4}, "formation_energy_eV": {"reaction": "2 NH3(g) → NHN* + 2.5 H2(g)", "rev-vdW-DF2": 0.88, "r²SCAN+rVV10": 0.92, "optB88-vdW": 0.91, "RPBE": 1.86, "range": "0.98 eV, 86% of their mean size (0.04 eV without RPBE)", "signs": "agree"}, "in_rev-vdW-DF2": {"bonded": "N to 3 Rh; N to 2 Rh", "bonds_to_the_slab_Å": {"N1–Rh(s)": [1.99, 1.99, 2.08], "N2–Rh(s)": [2.1, 2.1]}, "own_bonds_Å": {"N1–N2": 1.38, "N2–H3": 1.03}, "bader_charge_e": -0.71, "bader_charges_e": {"N1": -0.52, "N2": -0.6, "H3": 0.4}, "work_function_eV": {"clean": 5.15, "with_it": 4.8}, "d_band_centre_of_the_bonded_atoms_when_clean_eV": -1.76, "largest_move_of_a_slab_atom_Å": 0.15, "wavenumbers_cm-1": "337 338 407 465 522 628 911 1210 3301", "poses_and_their_eV_above_it_on_the_structures_mesh": [["N to 3 Rh; N to 2 Rh", 0.0], ["N to 1 Rh (×2)", 0.29], ["N to 2 Rh (×2)", 0.36], ["N to 2 Rh (×2)", 0.42], ["N to 2 Rh", 0.43]], "structure_Å": "N1 0.00 0.00 0.05; N2 -0.70 -0.85 0.89; H3 -0.52 -0.64 1.88; Rh(s) -1.23 0.69 -1.35; Rh(s) 0.92 -1.07 -1.35; Rh(s) 1.25 1.53 -0.58; Rh(s) -2.62 -1.06 0.07; Rh(s) -0.51 -2.78 0.07"}, "run_times": ["a search for a fragment's poses with the learned potential PET-MAD (75 atoms): 246 s on 16 vCPUs (Intel Xeon).", "relaxations with a learned potential, and not DFT (75 atoms): 12 s on one shared H100.", "rev-vdW-DF2 relaxation of a slab, 6 runs (72 to 75 atoms): 34 to 90 s each on 16 vCPUs (AMD EPYC, Intel Xeon).", "rev-vdW-DF2 single point on a slab, with a search for lower electronic states, 3 runs (72 to 75 atoms): 25 to 363 s each on 16 vCPUs (AMD EPYC).", "r²SCAN+rVV10 single point on a slab, with a search for lower electronic states, 2 runs (72 to 75 atoms): 122 to 410 s each on 16 vCPUs (AMD EPYC, Intel Xeon).", "optB88-vdW single point on a slab, with a search for lower electronic states, 2 runs (72 to 75 atoms): 38 to 44 s each on 16 vCPUs (AMD EPYC).", "RPBE single point on a slab, with a search for lower electronic states, 2 runs (72 to 75 atoms): 29 to 63 s each on 16 vCPUs (AMD EPYC).", "rev-vdW-DF2 force constants of an adsorbate by finite differences in the DFT code (75 atoms): 1,084 s on 16 vCPUs (Intel Xeon)."]}